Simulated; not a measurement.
{"material": "P6₃/mmc Tc(0001) on I4/mmm WSi₂(001)", "family": "joints between two conductors", "design": {"substrate": "WSi2", "film": "Tc", "fit": 1}, "method": "One abrupt interface between two stoichiometric slabs in vacuum, at 0 K, with the film strained to the substrate. Indices are on the axes of each space group's standard setting. Each crystal was relaxed beforehand in r²SCAN+rVV10 in VASP. The learned potential PET-MAD ranked its faces and endings, and with D3 chose the arrangement, and but for magnetic metals and some other magnets set the film's thinning and inner displacements and each slab's far face, which DFT holds as they are. r²SCAN+rVV10 in our DFT code (PAW, 480 eV, dipole correction) relaxed up to 6 Å on each side of the interface, and the same atoms of each slab alone, for up to three pairs of endings. The values are those of the pair with the highest work of separation less the cost of its two cuts, which is the potential's less what the bare slabs gain in DFT.", "check_against_measurements": {"summary": "The works were compared with published values for 30 pairs. The 6 pairs of solid elements, whose values rest on estimated surface energies, were 0.27 J/m² off (root mean square), but the 24 of a metal on a carbide, nitride or boride, mostly measured as liquid drops and then raised by 28% (the median by which the solid metals' calculated surface energies exceed their liquids' measured surface tensions), were 1.3 J/m² too high on average, and their differences hardly beat predicting none (1.15 against 1.26 J/m²). The work functions of 41 faces, nearly all of elements, were 0.31 eV off, and 0.11 eV too low on average. Works between other compounds, and the distance, are unchecked. About a fifth of the library was added after this comparison: most of its magnets, ordered alloys and semimetals, every crystal of over 24 atoms, and those with Pr, Nd or a noble gas.", "properties": {"work of separation": {"bar": "missed, with an error in a change of 1.18 J/m², against a bar of 0.45 and 1.44 for predicting no change", "least_change_taken_as_resolved": "1.45 J/m²"}, "contact potential": {"bar": "missed, with an error in a change of 0.41 eV, against a bar of 0.30 and 0.82 for predicting no change", "least_change_taken_as_resolved": "0.45 eV"}}}, "warnings": ["Nothing tests how far the two crystals would react in time, or whether this interface could be grown. Other faces, endings or oxygen contents can give very different values."], "substrate": {"formula": "WSi2", "space_group": "I4/mmm", "lattice_lengths_A": [3.204, 3.204, 7.795], "face": "(001)", "cells_in_the_ending": 1, "outer_planes_before_relaxing": "Si, W at 1.3 Å, Si at 2.6 Å", "on_the_relaxed_bare_face": "each element's outermost atom lies at a depth of 0.0 Å for Si and 1.2 Å for W", "bare_work_function_eV": 4.62}, "film": {"formula": "Tc", "space_group": "P6_3/mmc", "lattice_lengths_A": [2.733, 2.733, 4.377], "face": "(0001)", "cells_in_the_ending": 1, "outer_planes_before_relaxing": "Tc, Tc at 2.2 Å", "note": "The lattice lengths are the unstrained crystal's, and the bare levels the strained film's.", "bare_work_function_eV": 4.85}, "fit": "5 cells of Tc(0001) on 3 of WSi₂(001), with [1-100] along [110], in 30.8 Å² and 57 atoms; the film is strained by −0.5% and −4.3% in the plane and +1.8% along its normal", "values": {"work_of_separation_J_per_m2": 4.73, "shortest_distance_across_A": 2.34, "contact_potential_eV": 0.23}, "standard_errors": {}, "definitions": {"work_of_separation_J_per_m2": "The energy to part the interface into two relaxed slabs, with the film still strained.", "shortest_distance_across_A": "The shortest distance between an atom of the substrate and one of the film.", "contact_potential_eV": "The film's work function less the substrate's, on the bare faces that join."}, "search": ["the learned potential PET-MAD, with D3's dispersion, relaxed 32 placings, and has a work of separation of 4.77 J/m² for this one", "WSi₂ ends, before relaxing and in one cell of its face, in Si, W at 1.3 Å, Si at 2.6 Å", "Tc ends, before relaxing and in one cell of its face, in Tc, Tc at 2.2 Å"], "other_endings": [], "bonding": "shortest distance across 2.34 Å (Tc–Si, the film's atom first); contacts within 1.17 times their covalent radii and 0.7 Å of both atoms' shortest: Tc–Si 29.2 per nm² at 2.34–2.87 Å", "structure": {"cell_A": [[3.204, 3.204, 0.0], [-6.407, 3.204, 0.0], [0.0, 0.0, 38.4]], "symbols": "Si W Si Si W Si Si W Si Si W Si Si W Si Si W Si Si W Si Si W Si Si W Si Tc Tc Tc Tc Tc Tc Tc Tc Tc Tc Tc Tc Tc Tc Tc Tc Tc Tc Tc Tc Tc Tc Tc Tc Tc Tc Tc Tc Tc Tc", "substrate_atoms": 27, "positions_from_the_learned_potential_A": [[-1.6, 4.8, 7.63], [-3.2, 3.2, 8.9], [-1.6, 4.8, 10.15], [-3.2, 3.2, 11.46], [-1.6, 4.81, 12.75], [-3.2, 3.2, 14.04], [-1.6, 4.82, 15.33], [-3.21, 3.22, 16.6], [-1.5, 4.76, 17.82], [-4.8, 4.8, 7.63], [-6.4, 3.2, 8.9], [-4.8, 4.8, 10.15], [-3.2, 6.41, 11.46], [1.6, 1.6, 12.75], [-3.2, 6.41, 14.05], [-4.81, 4.79, 15.34], [-3.21, 6.4, 16.66], [-4.84, 4.77, 17.85], [-1.6, 1.6, 7.63], [0.0, 3.2, 8.9], [-1.6, 1.6, 10.15], [0.0, 3.2, 11.46], [-1.6, 1.6, 12.75], [0.0, 3.2, 14.04], [-1.58, 1.6, 15.33], [0.02, 3.2, 16.6], [-1.65, 1.7, 17.82], [-2.19, 1.66, 30.77], [-3.65, 2.12, 28.62], [-2.18, 1.66, 26.38], [-3.65, 2.1, 24.15], [-2.13, 1.64, 21.88], [-3.54, 2.24, 19.79], [-4.11, 3.58, 30.77], [-5.57, 4.04, 28.62], [-4.1, 3.59, 26.38], [-5.57, 4.04, 24.17], [-4.07, 3.6, 21.96], [-5.64, 3.96, 19.96], [-1.55, 4.22, 30.77], [-3.01, 4.68, 28.62], [-1.54, 4.23, 26.38], [-3.0, 4.67, 24.22], [-1.56, 4.27, 21.88], [-3.04, 4.69, 19.57], [0.37, 2.3, 30.77], [-1.08, 2.76, 28.62], [0.38, 2.31, 26.38], [-1.1, 2.76, 24.15], [0.4, 2.34, 21.96], [-0.96, 2.87, 19.79], [2.94, 2.94, 30.77], [1.48, 3.4, 28.62], [-3.46, 6.15, 26.38], [1.47, 3.41, 24.22], [-3.48, 6.13, 22.07], [1.49, 3.36, 19.58]], "relaxed_positions_A": [[-1.6, 4.8, 7.63], [-3.2, 3.2, 8.9], [-1.6, 4.8, 10.15], [-3.2, 3.2, 11.46], [-1.6, 4.81, 12.75], [-3.2, 3.2, 14.04], [-1.6, 4.82, 15.35], [-3.21, 3.22, 16.62], [-1.48, 4.76, 17.85], [-4.8, 4.8, 7.63], [-6.4, 3.2, 8.9], [-4.8, 4.8, 10.15], [-3.2, 6.41, 11.46], [1.6, 1.6, 12.75], [-3.21, 6.4, 14.05], [-4.83, 4.78, 15.36], [-3.22, 6.39, 16.71], [-4.86, 4.76, 17.88], [-1.6, 1.6, 7.63], [0.0, 3.2, 8.9], [-1.6, 1.6, 10.15], [0.0, 3.2, 11.46], [-1.6, 1.6, 12.75], [-0.0, 3.21, 14.04], [-1.59, 1.61, 15.35], [0.02, 3.2, 16.62], [-1.64, 1.72, 17.85], [-2.2, 1.65, 30.82], [-3.65, 2.11, 28.67], [-2.19, 1.66, 26.43], [-3.66, 2.11, 24.2], [-2.16, 1.63, 21.96], [-3.59, 2.23, 19.9], [-4.12, 3.58, 30.82], [-5.58, 4.04, 28.67], [-4.11, 3.58, 26.43], [-5.59, 4.04, 24.18], [-4.08, 3.59, 21.99], [-5.67, 3.94, 20.02], [-1.56, 4.22, 30.82], [-3.01, 4.68, 28.67], [-1.55, 4.22, 26.43], [-3.01, 4.68, 24.34], [-1.59, 4.25, 21.96], [-3.06, 4.67, 19.57], [0.36, 2.29, 30.82], [-1.09, 2.76, 28.67], [0.37, 2.3, 26.43], [-1.1, 2.76, 24.2], [0.38, 2.33, 21.99], [-0.98, 2.82, 19.9], [2.93, 2.93, 30.82], [1.47, 3.4, 28.67], [-3.47, 6.15, 26.43], [1.47, 3.41, 24.34], [-3.5, 6.12, 22.02], [1.46, 3.35, 19.58]], "largest_force_eV_per_A": 0.017}, "run_times": ["structure search with the learned potential PET-MAD and D3 (57 atoms): 123 s on 16 vCPUs (Intel Xeon).", "r²SCAN+rVV10 relaxation of a slab in our DFT code, 3 runs (27 to 57 atoms): 119 to 388 s each on 16 vCPUs (Intel Xeon).", "r²SCAN+rVV10 single point of a slab in our DFT code, 3 runs (27 to 57 atoms): 35 to 134 s each on 16 vCPUs (Intel Xeon)."]}